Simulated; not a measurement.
{"formula": "Ag2Mo3Te3O16", "space_group": "C2", "property": "electronic permittivity and Born charges", "method": {"name": "HSE06 perturbation theory, with the ions held, on the structure from r²SCAN", "program": "dft", "known_error": "In our tests of HSE06 on 19 crystals without moments, the electronic permittivity was typically 2% from the measured one, and at worst 35% too low."}, "notes": ["The indices and the reflectance, at normal incidence, hold well below the gap and above the vibrations, and the polarisability is by Clausius and Mossotti's relation. A single permittivity is a mean over directions, and the single index and the reflectance follow from the mean electronic permittivity. The principal indices are listed lowest first, and the birefringence is their spread.", "Tensors have x along a and y in the plane of a and b, and a Born tensor is that of the atom at its site's listed position, with a row for each direction of the field. An element's sites are numbered in the structure's order.", "The values leave out spin–orbit coupling.", "The remaining notes are on the crystal's structure and ground state.", "r²SCAN puts Cu's and Ag's filled d levels too high, so such a compound's gap is typically 0.8 to 1.5 eV too narrow, and can close."], "caution": "Some of these results are doubtful; see the notes after them.", "structure": {"cell": {"a": 10.342, "b": 11.291, "c": 7.426, "beta": 127.8}, "sites": [["Ag", "2a", 0, 0, 0], ["Ag", "2b", 0, 0.4382, 0.5], ["Mo", "2a", 0, 0.5311, 0], ["Mo", "4c", 0.2258, 0.6935, 0.4706], ["Te", "2b", 0, 0.942, 0.5], ["Te", "4c", 0.2256, 0.7764, 1.0007], ["O", "4c", 0.0297, 0.6843, 0.8385], ["O", "4c", 0.0547, 0.4366, 0.8721], ["O", "4c", 0.0649, 0.2036, 0.3521], ["O", "4c", 0.1077, 0.9186, 0.8387], ["O", "4c", 0.161, 0.8304, 0.5577], ["O", "4c", 0.1973, 0.5911, 0.6166], ["O", "4c", 0.2141, 0.5794, 0.2598], ["O", "4c", 0.2323, 0.8232, 0.246]], "relaxed_in": "r²SCAN", "starting_structure": "a measured one from the Crystallography Open Database"}, "values": {"electronic_permittivity": 4.38, "refractive_index": 2.09, "principal_refractive_indices": [2.042, 2.088, 2.148], "birefringence": 0.106, "reflectance_below_the_gap": 0.125, "electronic_polarisability_Å3_per_formula_unit": 43.3, "electronic_permittivity_tensor": [[4.44, 0, -0.12], [0, 4.17, 0], [-0.12, 0, 4.53]], "born_charges_e": [{"site": "Ag1", "mean": 1.35, "tensor": [[1.29, 0, -0.04], [0, 1.39, 0], [-0.07, 0, 1.38]]}, {"site": "Ag2", "mean": 1.45, "tensor": [[1.4, 0, 0.06], [0, 1.48, 0], [0.19, 0, 1.47]]}, {"site": "Mo1", "mean": 5.67, "tensor": [[5.31, 0, -1.2], [0, 5.42, 0], [0.97, 0, 6.28]]}, {"site": "Mo2", "mean": 5.66, "tensor": [[5.95, -0.1, -0.43], [-0.61, 5.38, 0.39], [-0.89, 0.52, 5.64]]}, {"site": "Te1", "mean": 5.09, "tensor": [[4.83, 0, 0.27], [0, 4.18, 0], [-0.36, 0, 6.27]]}, {"site": "Te2", "mean": 3.96, "tensor": [[4.07, 1.34, 0.51], [1.24, 3.65, 0.49], [0.27, -0.39, 4.15]]}, {"site": "O1", "mean": -2.21, "tensor": [[-2.48, -0.98, -0.8], [-1.5, -1.95, -0.45], [-0.81, 0.01, -2.19]]}, {"site": "O2", "mean": -2.03, "tensor": [[-2.49, 1.74, 0.68], [1.6, -2.17, -0.48], [0.46, -0.46, -1.44]]}, {"site": "O3", "mean": -1.8, "tensor": [[-2.62, 0.15, -1.36], [0.17, -0.92, 0.29], [-1.4, 0.25, -1.86]]}, {"site": "O4", "mean": -2.04, "tensor": [[-1.21, -0.22, 0.44], [0.27, -1.81, 0.3], [0.08, 1.39, -3.1]]}, {"site": "O5", "mean": -2.31, "tensor": [[-2.72, 2.26, 0.52], [1.58, -2.8, -0.4], [0.62, -0.4, -1.41]]}, {"site": "O6", "mean": -1.54, "tensor": [[-1.39, -0.73, 0.53], [-0.52, -1.78, 0.57], [0.84, 0.86, -1.45]]}, {"site": "O7", "mean": -2.44, "tensor": [[-1.67, 0.41, -0.34], [0.32, -2.23, -1.12], [-0.63, -1.26, -3.42]]}, {"site": "O8", "mean": -2.01, "tensor": [[-1.84, -0.53, 0.71], [-0.47, -1.59, 0.14], [1.1, 0.04, -2.6]]}]}, "ground_state": {"method": "r²SCAN", "program": "dft", "energy_above_hull_meV_per_atom": 8, "magnetic_order": "none"}, "notes_on_the_results": {"notes": ["The structure's stability wasn't tested in HSE06. In r²SCAN a vibration at Γ is imaginary, at 28i cm⁻¹."]}, "run_times": {"this_property": ["HSE06 single point (24 atoms, 16 k-points): 35 s on 16 vCPUs (AMD EPYC).", "HSE06 DFPT permittivity and Born charges with their ground state (24 atoms, 16 k-points, further k-points of its own for the field's response): 2.8 min on 16 vCPUs (AMD EPYC).", "Together these used 54 vCPU-minutes."]}}